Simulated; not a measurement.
{"formula": "KGdCu2F8", "space_group": "I422", "property": "magnetic ordering temperature, exchange couplings and magnons", "method": {"name": "r²SCAN+U (U = 3 eV on Cu) fit to collinear orders' energies, with a classical Monte Carlo", "program": "The DFT code and UppASD 6.0.2", "known_error": "Our tests had too few crystals with such spins to give its error."}, "notes": ["These values belong to the calculated collinear order, which may well not be the real one, and another order would have others.", "The couplings are from the energies of collinear orders, with the relaxed crystal held. 13 runs were made, in cells of up to 24 atoms. The k-meshes have 32 to 75 points.", "The Curie–Weiss temperature is much rougher than an ordering temperature, and can have the wrong sign where couplings compete.", "With a U the couplings and magnons may still be too strong. Classical spins order too low, which can hide that in the temperature.", "The remaining notes are on the crystal's structure and ground state.", "In our tests on five chlorides and bromides, the gap in r²SCAN with a U was up to 1.5 eV too narrow. We have tested no fluoride, whose gap may be several eV too narrow.", "r²SCAN+U can choose the wrong magnetic order, or give one to a crystal that really has none."], "caution": "Some of these results are doubtful; see the notes after them.", "values": {"neel_temperature_K": null}, "structure": {"cell": {"a": 5.667, "c": 10.363}, "sites": [["K", "2a", 0, 0, 0], ["Gd", "2b", 0, 0, 0.5], ["Cu", "4d", 0, 0.5, 0.25], ["F", "16k", 0.1463, 0.307, 0.6243]], "relaxed_in": "r²SCAN+U (U = 3 eV on Cu)", "starting_structure": "a calculated one, made by putting other elements into a structure from the Materials Project or the Crystallography Open Database and relaxing it with the learned potential PET-OMat"}, "ground_state": {"method": "r²SCAN+U", "program": "dft", "energy_above_hull_meV_per_atom": 21, "magnetic_order": "antiferromagnetic", "kind_of_order_is_decided_in_this_method": false}, "notes_on_the_results": {"notes": ["Without a U, this fit gave KCuF₃ five times its measured temperature, so with spins on Cu none of the figures below is given as a value.", "They are fitted to E = −Σ J e·e over pairs of unit vectors, so a positive J favours parallel spins. There are 7 couplings, out to 6.6 Å, which take in those of longer bonds. Of the couplings, 1 is too small to tell from none, and taken as none. The fit has no separate term for one bond within that reach, at 6.55 Å, so its coupling is either missing or taken in by others. The fit misses the energies by 0.00 meV per spin, where those energies span 0.52 meV per spin. The spins are Gd 7.0 and Cu 1.0 μB, by the orders' net moments.", "The chief couplings in meV, each with the first atom's number of such neighbours and how their spins lie: Gd–Cu +0.01 (8 at 3.84 Å, half opposed); Cu–Cu +0.03 (4 at 4.01 Å, parallel), −0.02 (2 at 5.18 Å, opposed), −0.01 (4 at 5.67 Å, parallel), −0.16 (4 at 6.55 Å, opposed); Gd–Gd +0.01 (4 at 5.67 Å, parallel).", "All of one atom's couplings add up to: Gd +0.03, Cu +0.78 meV. In such a sum each counts as positive where it favours this order. In the model, parallel spins lie 0.44 meV per spin above this order, with the structure held.", "Cooled in UppASD, the model ends in a spiral or canted state, under 0.01 meV per spin below this order. That gain is 0.1% of the cooled state's energy. In that state the Gd–Cu pairs at 3.84 Å that are opposed in this order have a mean cosine of +0.04, and the Gd–Cu pairs at 3.84 Å that are parallel in this order have a mean cosine of +0.02. The gain is under twice what the fit misses its own energies by, so it doesn't show which state is really lower.", "In a classical Monte Carlo (UppASD) the cooled state orders at 1.5 K, against 3.0 K in mean field. That state isn't the collinear order that was calculated. The Curie–Weiss temperature is +0.08 K for these classical spins.", "With the same couplings, quantum spins that all had one S would have mean-field and Curie–Weiss temperatures (S + 1)/S times as large as these classical ones. But the model's moments differ in size, and if the real spins do too, no such factor holds.", "The remaining notes are on the crystal's structure and ground state.", "The magnetic order is undecided, since the lowest states are too close to rank with confidence.", "The gap depends on the order: in r²SCAN+U and on the same k-points, another state, with a net moment of 9.0 μB per formula unit, has a gap that is 0.38 eV narrower."]}, "run_times": {"this_property": ["r²SCAN+U single point, 13 runs (spin-polarised): from 24 s (12 atoms, 75 k-points) to 84 s (24 atoms, 36 k-points) on 4 vCPUs (Intel Xeon), summing to 12 min.", "UppASD, classical Heisenberg Monte Carlo temperature scan with the model's ground state (6 spins and 48 couplings per cell, supercells of some thousands of spins): 31 s on 16 vCPUs (AMD EPYC).", "Together these used 56 vCPU-minutes."]}}